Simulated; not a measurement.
{"material": "Hf0.5Zr0.5O2 with Sc on 6.25% of the cation sites and compensating vacancies on 1.56% of the O sites, as a (111) film at -3% biaxial strain", "wanted": "its permittivity, stiffness and piezoelectric constants", "series": ["Hf0.5Zr0.5O2 with 2 X on cation sites and 1 anion vacancy, in a cell of 32 formula units, as a (111) film at -3% strain: the element X changes", "Hf0.5Zr0.5O2 with 2 Sc on cation sites and 1 anion vacancy, in a cell of 32 formula units, as a (111) film: the strain changes", "Fluorite oxides with 2 Sc on cation sites and 1 anion vacancy, in a cell of 32 formula units, as a (111) film at -3% strain: the host changes"], "method": "Plane-wave PAW DFT in our DFT code, at 0 K, in a neutral periodic cell of 32 formula units, Hf15Zr15Sc2O63, with a smooth cutoff centred at 570 eV (510 in HSE06). Structures were searched with the learned potential PET-MAD, and relaxed on the forces of r²SCAN+rVV10. The cations are in one fixed quasi-random arrangement. Vacancies and guest anions are on the lowest sites that a search of each stress-free phase found. The search for the tetragonal phase leans against forms in which Hf and Zr lose their eighth bond, so such a form can lie lower. The film is a bulk cell with no surfaces, whose plane is held at this strain from the same composition's stress-free polar phase (positive is tensile). It can stretch and shear out of that plane. The other phases are clamped to that plane, each in the lowest of the orientations that fit it best. One that wasn't found may last in an orientation that fits less well. Values in r²SCAN, PBEsol and LDA are each relaxed again in that functional, on its own lattice. Gaps are between the last filled and the first empty level on four k-points that include Γ, after a search for lower electronic states, and HSE06's are on the r²SCAN+rVV10 structures. Optical permittivities and Born charges are by perturbation theory, on k-points that our DFT code refines. The ions' harmonic response, the stiffness and the Berry phases are by finite differences on the k-point (¼, ¼, ¼).", "definitions": "Permittivities are relative and at fixed strain, stiffnesses are at fixed field, and piezoelectric constants are the proper ones. All are those of one domain, with no part from moving walls, hopping defects or a change of phase. Axes 1, 2 and 3 are x, y and z, which lie along or near each cell's a, b and c. In the polar phase a is the long axis, and c points along the polarisation as counted from the fluorite structure. The tetragonal phase has a cell like the fluorite's, and its fourfold axis is that of its largest shift, which is usually a. d33f is along the normal of the film, with the plane across it clamped. A mean is a third of the trace. Stiffnesses are the slopes of the stress in the strained state, and C13 is that of σ3. The effective polar frequency is that at which one vibration with all the Born charges' strength would give the ions' part of the permittivity. The shifts are means along axis 3, for a field or a strain along it, and linearity is tested only there. Coordinations are Hoppe's effective ones.", "known_errors": ["Mean errors of r²SCAN+rVV10 against measurements at room temperature, with marks that were set beforehand: monoclinic and polar fluorites' static permittivity, 17% on 4 values (mark 25%); bulk yttria-stabilised zirconia's static permittivity, 21% on 4 values (mark 20%) and 44% on 1 change with doping, which misses; doped tetragonal and cubic films' static permittivity, 41% on 6 values (mark 25%), which misses; yttria-stabilised zirconia's optical permittivity, 9% on 1 value (mark 10%).", "For HfO2 and its alloys alone, the sizes were off by these amounts: static permittivity −31 to +145% (8 values).", "For ZrO2 and its alloys alone, the sizes were off by these amounts: static permittivity −11 to +27% (6 values); optical permittivity +9% (1 value).", "Laboratories differ by up to about half on these permittivities. Stiffnesses, piezoelectric constants, strained films and uncompensated vacancies weren't checked against measurements.", "Against denser k-meshes, in one or two doped cells, the semilocal permittivities, stiffnesses and e33 moved by 0.2% at most, and the shears' e by under 2%, but the one k-point splits tetragonal HfO2's two equal principal values by up to 6%.", "In 16 polar cells VASP, along our DFT code's patterns of shifts, differed on average by 2.9% in the ions' part of ε33, 3.7% in e33 and 0.6% in C33.", "In 3 doped hafnias, the standard deviation between two or three quasi-random arrangements was 0 to 2% in the monoclinic phase's mean static permittivity, 1 to 5% in the polar one's, 18 to 39% in the tetragonal one's and 7 to 43% in e33.", "In 5 doped zirconias, the standard deviation between two or three quasi-random arrangements was 0 to 1% in the monoclinic phase's mean static permittivity, 1 to 10% in the polar one's, 2 to 7% in the tetragonal one's and 3 to 32% in e33."], "doubts": ["Some of these results are doubtful; see the notes after them."], "phases": {"polar orthorhombic (Pca2₁)": {"mean_static_permittivity": {"r²SCAN+rVV10": 21.8, "r²SCAN": 22.4, "PBEsol": 23.1, "LDA": 22.3}, "static_permittivity_normal_to_the_film": {"r²SCAN+rVV10": 22.8, "r²SCAN": 23.5, "PBEsol": 24.2, "LDA": 22.9}, "static_permittivity_11_22_33": {"r²SCAN+rVV10": [18.6, 22.0, 24.9], "r²SCAN": [19.0, 22.8, 25.3], "PBEsol": [19.7, 23.8, 25.7], "LDA": [18.9, 22.7, 25.4]}, "mean_optical_permittivity": {"r²SCAN+rVV10": 4.87, "r²SCAN": 4.84, "PBEsol": 5.3, "LDA": 5.31}, "e33_C_per_m2": {"r²SCAN+rVV10": -2.09, "r²SCAN": -1.78, "PBEsol": -1.99, "LDA": -2.39}, "e31_C_per_m2": {"r²SCAN+rVV10": -0.61, "r²SCAN": -0.75, "PBEsol": -0.59, "LDA": -0.24}, "e32_C_per_m2": {"r²SCAN+rVV10": -1.81, "r²SCAN": -1.72, "PBEsol": -1.72, "LDA": -1.8}, "e15_C_per_m2": {"r²SCAN+rVV10": -0.04, "r²SCAN": -0.06, "PBEsol": -0.04, "LDA": 0.04}, "e24_C_per_m2": {"r²SCAN+rVV10": 0.78, "r²SCAN": 0.79, "PBEsol": 0.82, "LDA": 0.87}, "d33f_pm_per_V": {"r²SCAN+rVV10": -3.63, "r²SCAN": -3.81, "PBEsol": -3.6, "LDA": -3.36}, "C11_C22_C33_GPa": {"r²SCAN+rVV10": [434, 414, 399], "r²SCAN": [421, 415, 409], "PBEsol": [416, 398, 385], "LDA": [441, 417, 391]}, "C23_C13_C12_GPa": {"r²SCAN+rVV10": [144, 152, 196], "r²SCAN": [145, 145, 185], "PBEsol": [142, 150, 189], "LDA": [150, 169, 211]}, "C44_C55_C66_GPa": {"r²SCAN+rVV10": [88, 95, 130], "r²SCAN": [86, 89, 126], "PBEsol": [81, 88, 123], "LDA": [85, 95, 131]}, "gap_eV": {"r²SCAN+rVV10": 3.86, "r²SCAN": 3.94, "PBEsol": 3.45, "LDA": 3.41, "HSE06": 4.99}, "lattice_constants_A": {"r²SCAN+rVV10": [5.169, 4.986, 5.037], "r²SCAN": [5.183, 4.999, 5.053], "PBEsol": [5.161, 4.982, 5.032], "LDA": [5.117, 4.944, 4.989]}, "what_explains_them_in_r²SCAN+rVV10": {"angles_deg": [87.6, 87.8, 88.0], "volume_per_cation_site_A3": 32.38, "density_g_per_cm3": 8.243, "by_element": {"Sc": {"coordination": 6.3, "bond_A": 2.114, "bader_charge_e": 2.11, "mean_born_charge_e": 3.94, "shift_against_O_pm_per_MV_per_cm": 0.89, "shift_against_O_pm_per_percent_of_strain": -1.52}, "Hf": {"coordination": 6.7, "bond_A": 2.107, "bader_charge_e": 2.72, "mean_born_charge_e": 5.21, "shift_against_O_pm_per_MV_per_cm": 0.8, "shift_against_O_pm_per_percent_of_strain": -1.37}, "Zr": {"coordination": 6.7, "bond_A": 2.12, "bader_charge_e": 2.68, "mean_born_charge_e": 5.31, "shift_against_O_pm_per_MV_per_cm": 0.85, "shift_against_O_pm_per_percent_of_strain": -1.41}, "O": {"coordination": 3.4, "bond_A": 2.113, "bader_charge_e": -1.35, "mean_born_charge_e": -2.63}}, "mean_stress_in_the_plane_GPa": -13.0, "anions'_mean_polar_shift_A": 0.284, "vacancies'_and_guest_anions'_sites": [{"what": "anion vacancy", "bonded_sites": ["Hf", "Sc", "Zr"], "nearest_dopant_A": 2.0}], "effective_polar_frequency_per_cm": 322, "ions'_part_of_the_permittivity_33": {"linear": 20.1, "between fields of ±1 MV/cm": 20.1}, "with_the_ions_clamped": {"e33_C_per_m2": 0.62, "C33_GPa": 472}, "ions'_part_of_e33_C_per_m2": {"linear": -2.71, "between strains of ±0.5%": -2.71}}}, "tetragonal (P4₂/nmc)": {"orientation": "It has its fourfold axis at about 55° to the film's normal.", "mean_static_permittivity": {"r²SCAN+rVV10": 21.4, "r²SCAN": 21.4, "PBEsol": 21.9, "LDA": 22.1}, "static_permittivity_normal_to_the_film": {"r²SCAN+rVV10": 18.1, "r²SCAN": 17.5, "PBEsol": 18.1, "LDA": 19.6}, "static_permittivity's_principal_values": {"r²SCAN+rVV10": [16.4, 20.9, 26.9], "r²SCAN": [16.4, 20.3, 27.6], "PBEsol": [17.1, 20.9, 27.7], "LDA": [17.0, 22.5, 26.8]}, "mean_optical_permittivity": {"r²SCAN+rVV10": 4.74, "r²SCAN": 4.71, "PBEsol": 5.13, "LDA": 5.15}, "gap_eV": {"r²SCAN+rVV10": 4.0, "r²SCAN": 4.06, "PBEsol": 3.57, "LDA": 3.55, "HSE06": 5.13}, "lattice_constants_A": {"r²SCAN+rVV10": [5.246, 5.11, 5.117], "r²SCAN": [5.273, 5.125, 5.132], "PBEsol": [5.245, 5.112, 5.119], "LDA": [5.181, 5.066, 5.072]}, "share_of_Hf_and_Zr_with_eight_bonds_of_those_that_vacancies_allow": {"r²SCAN+rVV10": 0.08, "r²SCAN": 0.04, "PBEsol": 0.04, "LDA": 0.08}, "what_explains_them_in_r²SCAN+rVV10": {"angles_deg": [85.4, 86.1, 85.8], "volume_per_cation_site_A3": 34.03, "density_g_per_cm3": 7.843, "by_element": {"Sc": {"coordination": 6.0, "bond_A": 2.138, "bader_charge_e": 2.13, "mean_born_charge_e": 3.94, "shift_against_O_pm_per_MV_per_cm": 1.02}, "Hf": {"coordination": 6.4, "bond_A": 2.116, "bader_charge_e": 2.72, "mean_born_charge_e": 5.07, "shift_against_O_pm_per_MV_per_cm": 0.72}, "Zr": {"coordination": 6.3, "bond_A": 2.131, "bader_charge_e": 2.68, "mean_born_charge_e": 5.19, "shift_against_O_pm_per_MV_per_cm": 0.89}, "O": {"coordination": 3.3, "bond_A": 2.127, "bader_charge_e": -1.35, "mean_born_charge_e": -2.57}}, "mean_stress_in_the_plane_GPa": 0.1, "anions'_mean_tetragonal_shift_along_a_b_c_A": [0.33, 0.01, 0.02], "vacancies'_and_guest_anions'_sites": [{"what": "anion vacancy", "bonded_sites": ["Hf", "Hf", "Sc", "Zr"], "nearest_dopant_A": 2.2}], "effective_polar_frequency_per_cm": 309, "ions'_part_of_the_permittivity_33": {"linear": 19.6, "between fields of ±1 MV/cm": 19.6}}}, "monoclinic (P2₁/c)": {"not_found": "It relaxed to a structure nearer to the tetragonal phase. It ended 0.36 Å rms from the pure tetragonal phase, with 2 atoms over 0.7 Å from its sites, and 43% of the way to the monoclinic phase."}}, "changes": {"from": "Hf0.5Zr0.5O2 with Sc on 6.25% of the cation sites and compensating vacancies on 1.56% of the O sites, as a (111) film at 0% biaxial strain", "the polar phase's static permittivity normal to the film": {"r²SCAN+rVV10": 0.4, "r²SCAN": 0.5, "PBEsol": 0.5, "LDA": 0.5, "methods_agree_on_the_sign": "yes"}, "the polar phase's e33, in C/m²": {"r²SCAN+rVV10": -0.85, "r²SCAN": -0.68, "PBEsol": -0.81, "LDA": -1.04, "methods_agree_on_the_sign": "yes"}, "the polar phase's d33 with its plane clamped, in pm/V": {"r²SCAN+rVV10": -2.1, "r²SCAN": -2.17, "PBEsol": -2.18, "LDA": -2.18, "methods_agree_on_the_sign": "yes"}, "the tetragonal phase's static permittivity normal to the film, with its fourfold axis at about 55° to the film's normal": {"r²SCAN+rVV10": -33.4, "r²SCAN": -60.7, "PBEsol": -34.8, "LDA": -22.1, "methods_agree_on_the_sign": "yes"}}, "r²SCAN+rVV10_structure_of_the_polar_phase": {"cell_A": [[10.333, 0.191, 0.227], [0.166, 9.969, 0.227], [0.166, 0.191, 10.07]], "fractional_positions": {"Sc": "0.9861 0.9965 0.9979; 0.7717 0.4717 0.7399", "Hf": "0.9839 0.9916 0.5022; 0.0178 0.7606 0.2529; 0.9839 0.4933 0.4991; 0.0165 0.2556 0.7520; 0.7342 0.7578 0.4993; 0.7333 0.2583 0.4997; 0.5022 0.7635 0.7417; 0.5155 0.7587 0.2495; 0.4875 0.4926 0.0010; 0.4860 0.4912 0.5005; 0.5180 0.2601 0.7529; 0.2656 0.9879 0.2459; 0.2306 0.7619 0.0013; 0.2301 0.7594 0.4991; 0.2319 0.2602 0.0017", "Zr": "0.0135 0.7579 0.7566; 0.9829 0.4934 0.9982; 0.0182 0.2567 0.2502; 0.7656 0.9870 0.7502; 0.7681 0.9919 0.2513; 0.7447 0.7661 0.0162; 0.7652 0.4888 0.2526; 0.7362 0.2600 0.0015; 0.4877 0.9934 0.9931; 0.4861 0.9964 0.4962; 0.5152 0.2585 0.2511; 0.2590 0.9914 0.7490; 0.2654 0.4874 0.7491; 0.2648 0.4905 0.2484; 0.2326 0.2596 0.4996", "O": "0.8682 0.8568 0.8798; 0.8797 0.8481 0.6262; 0.8718 0.8536 0.3792; 0.8822 0.8516 0.1305; 0.9044 0.5993 0.8240; 0.8155 0.5866 0.5680; 0.9344 0.5882 0.3173; 0.8148 0.5875 0.0730; 0.8749 0.3485 0.8748; 0.8823 0.3470 0.6229; 0.8697 0.3535 0.3769; 0.8824 0.3541 0.1250; 0.9335 0.0846 0.8070; 0.8124 0.0842 0.5664; 0.9346 0.0868 0.3195; 0.8171 0.0890 0.0709; 0.6219 0.8588 0.8694; 0.6300 0.8922 0.6237; 0.6174 0.8914 0.3725; 0.6320 0.8999 0.1244; 0.5693 0.6549 0.5778; 0.6851 0.6624 0.3201; 0.5711 0.6586 0.0647; 0.6223 0.3987 0.8727; 0.6312 0.3899 0.6236; 0.6178 0.3940 0.3749; 0.6321 0.3949 0.1259; 0.6792 0.1525 0.8266; 0.5633 0.1604 0.5688; 0.6843 0.1611 0.3224; 0.5631 0.1612 0.0665; 0.3650 0.8536 0.8723; 0.3770 0.8523 0.6200; 0.3684 0.8514 0.3726; 0.3845 0.8516 0.1202; 0.4440 0.5880 0.8166; 0.3194 0.5910 0.5701; 0.4360 0.5873 0.3164; 0.3183 0.5905 0.0671; 0.3723 0.3536 0.8759; 0.3828 0.3515 0.6247; 0.3702 0.3560 0.3765; 0.3809 0.3520 0.1237; 0.4376 0.0810 0.8075; 0.3132 0.0859 0.5639; 0.4344 0.0845 0.3115; 0.3184 0.0864 0.0629; 0.1169 0.8932 0.8743; 0.1295 0.8935 0.6247; 0.1180 0.8963 0.3744; 0.1348 0.8938 0.1273; 0.1817 0.6560 0.8234; 0.0653 0.6572 0.5717; 0.1852 0.6610 0.3225; 0.0633 0.6612 0.0697; 0.1175 0.3955 0.8722; 0.1314 0.3957 0.6246; 0.1174 0.3944 0.3730; 0.1331 0.3983 0.1233; 0.1887 0.1648 0.8186; 0.0641 0.1591 0.5670; 0.1892 0.1611 0.3156; 0.0675 0.1631 0.0676"}}, "notes_on_the_results": {"doubts": ["In every method the tetragonal cell has distorted with the cell's own period, and only 4 to 8% of the Hf and Zr that could have eight bonds keep them. That can halve its permittivity."]}, "run_times": ["one phase's search with PET-MAD, and its r²SCAN+rVV10 relaxations in our DFT code, 3 runs (95 atoms): 752 to 953 s each on 4 vCPUs (AMD EPYC).", "one phase's search with PET-MAD, and its r²SCAN+rVV10 relaxations in our DFT code, 3 runs (95 atoms): 1,273 to 1,340 s each on 8 vCPUs (AMD EPYC).", "one phase's r²SCAN+rVV10 relaxations in our DFT code as a clamped film, with starts and steps from PET-MAD, 3 runs (95 atoms): 235 to 319 s each on 8 vCPUs (AMD EPYC).", "r²SCAN+rVV10 relaxations and responses to fields and strains, for 2 phases, in our DFT code (95 atoms): 2,747 s on 16 vCPUs (AMD EPYC).", "the phases relaxed again in r²SCAN, in our DFT code, with steps from PET-MAD (95 atoms): 250 s on 8 vCPUs (AMD EPYC).", "r²SCAN relaxations and responses to fields and strains, for 2 phases, in our DFT code (95 atoms): 1,712 s on 16 vCPUs (Intel Xeon).", "the phases relaxed again in PBEsol, in our DFT code, with steps from PET-MAD (95 atoms): 136 s on 8 vCPUs (AMD EPYC).", "PBEsol relaxations and responses to fields and strains, for 2 phases, in our DFT code (95 atoms): 1,180 s on 16 vCPUs (AMD EPYC).", "the phases relaxed again in LDA, in our DFT code, with steps from PET-MAD (95 atoms): 165 s on 8 vCPUs (AMD EPYC).", "LDA relaxations and responses to fields and strains, for 2 phases, in our DFT code (95 atoms): 1,308 s on 16 vCPUs (AMD EPYC).", "HSE06 single points in our DFT code, with a search for lower electronic states (95 atoms): 24 s on one H200."]}